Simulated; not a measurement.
{"formula": "YAgS2", "space_group": "P2/m", "property": "band gap under pressure", "method": {"name": "r²SCAN, from cells of slightly less and more volume with the shape and atoms relaxed, at 0 K", "program": "dft", "known_error": "In our tests of r²SCAN on nine mostly stiff crystals without moments, the gap's dE/d ln V was on average 1.0 eV from the measured one and its dE/dP 7 meV per GPa, though a soft crystal's error per GPa can be many times that."}, "notes": ["The remaining notes are on the crystal's structure and ground state.", "r²SCAN puts Cu's and Ag's filled d levels too high, so such a compound's gap is typically 0.6 to 1.1 eV too narrow, and can close."], "caution": "Some of these results are doubtful; see the notes after them.", "structure": {"cell": {"a": 6.668, "b": 4.029, "c": 6.958, "beta": 91.64}, "sites": [["Ag", "2m", 0.415, 0, 0.704], ["Y", "1a", 0, 0, 0], ["Y", "1f", 0, 0.5, 0.5], ["S", "2m", 0.2166, 0, 0.3396], ["S", "2n", 0.2234, 0.5, 0.8414]], "relaxed_in": "r²SCAN", "starting_structure": "a calculated one from the Alexandria database"}, "values": {"gap_slope_with_pressure_meV_per_GPa": null, "gap_slope_with_log_volume_eV": null, "least_direct_gap_slope_with_log_volume_eV": null, "hydrostatic_bulk_modulus_GPa": 46.6}, "ground_state": {"method": "r²SCAN", "program": "dft", "energy_above_hull_meV_per_atom": 13, "band_gap_eV": 2.36, "magnetic_order": "none"}, "notes_on_the_results": {"notes": ["With 2% less and more volume (steps of 0.02 in ln V), and the shape and atoms relaxed, the pressure changes by +0.85 and −1.02 GPa, which is a bulk modulus of 46.6 GPa. Each 1% of volume changes a by 0.48%, b by 0.16% and c by 0.33%, and the angles too.", "The r²SCAN gap changes by −132 meV when squeezed and by −6 meV when stretched. Those make no single slope. The squeezed side alone gives a dE/d ln V of 6.59 eV and the stretched side −0.30, and neither counts as a result.", "The least direct gap changes by −34 meV when squeezed and by −9 meV when stretched. Those make no single slope. The squeezed side alone gives a dE/d ln V of 1.70 eV and the stretched side −0.45, and neither counts as a result.", "The remaining notes are on the crystal's structure and ground state.", "The crystal lies 13 meV per atom above another structure of this formula, one built by analogy with a form of YCuS₂, in space group Pnma."]}, "run_times": {"this_property": ["r²SCAN relaxation in a fixed cell, 7 runs (8 atoms, 216 k-points): from 4 s (3 steps) to 29 s (5 steps) on 16 vCPUs, summing to 1.7 min.", "r²SCAN single point with band energies, 3 runs (8 atoms, 48 k-points): from 12 s (bands at 61 k-points) to 15 s (bands at 66 k-points) on 4 vCPUs (Intel Xeon), summing to 40 s.", "Together these used 30 vCPU-minutes."]}}